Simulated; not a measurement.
{"formula": "Y2CoAu", "space_group": "P4/mmm", "property": "plasma frequency and Fermi velocity", "method": {"name": "r²SCAN", "program": "The DFT code and BoltzTraP2 26.3.1", "known_error": "In our tests on 28 metals, its plasma frequencies missed the measured ones by 13% in the median and were mostly too high, most of all in the magnets Fe and FeSn, at 1.7 and 2.6 times the measured."}, "notes": ["BoltzTraP2 interpolated the bands from 795 irreducible k-points. The sums over the Fermi surface are at 300 K, without spin–orbit coupling. The plasma frequency is Drude's, unscreened. All electrons are taken to have one mean free path λ, which isn't calculated. Correlations that make electrons heavier are left out.", "These are the figures of the magnetic order that is given, and can change much with that order.", "The remaining notes are on the crystal's structure and ground state.", "r²SCAN puts the magnetic metals Cr, Fe and Co too low in energy beside many of their compounds, so one that has been made can seem unstable, most of all where that element is among its competing phases.", "r²SCAN can give a metal moments that are too large, or that the real one lacks, and can choose the wrong order."], "caution": "The crystal's structure or ground state is in some doubt; see the notes after the results.", "structure": {"cell": {"a": 3.474, "c": 7.074}, "sites": [["Y", "2g", 0, 0, 0.2353], ["Co", "1c", 0.5, 0.5, 0], ["Au", "1d", 0.5, 0.5, 0.5]], "relaxed_in": "r²SCAN", "starting_structure": "a calculated one from the Alexandria database"}, "values": {"plasma_frequency_eV": 4.0, "rms_fermi_velocity_1e5_m_per_s": 5.17, "resistivity_times_mean_free_path_1e-16_ohm_m2": 17.3, "lowest_plasma_frequency_eV": 2.29, "highest_plasma_frequency_eV": 4.62, "resistivity_times_mean_free_path_along_best_axis_1e-16_ohm_m2": 13.6, "resistivity_times_mean_free_path_along_worst_axis_1e-16_ohm_m2": 37.7}, "ground_state": {"method": "r²SCAN", "program": "dft", "energy_above_hull_meV_per_atom": 35, "magnetic_order": "antiferromagnetic"}, "notes_on_the_results": {"notes": ["The plasma frequency is 4.62 eV in the ab plane and 2.29 along c, with a root mean square of 4.00. On their own k-mesh, these sums have 0.49 states per eV and atom at the Fermi level.", "The resistivity times λ is 13.6 × 10⁻¹⁶ Ω m² in the ab plane and 37.7 along c, with a harmonic mean of 17.3.", "The remaining notes are on the crystal's structure and ground state.", "Against the structure on which the magnetic orders were first compared, the lowest one's relaxation strains the crystal by up to 1.9%."]}, "run_times": {"this_property": ["r²SCAN single point with band energies, 7 runs (8 atoms, 1,200 k-points, spin-polarised): from 19 s (bands at 63 k-points) to 42 s (bands at 795 k-points) on 16 vCPUs (AMD EPYC), summing to 3.7 min.", "BoltzTraP2, band interpolation and Boltzmann transport, 4 runs (8 atoms, 12 bands): from 5 s (63 irreducible k-points) to 10 s (795 irreducible k-points) on 4 vCPUs (AMD EPYC), summing to 26 s.", "Together these used 61 vCPU-minutes."]}}